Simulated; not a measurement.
{"formula": "BPO4", "space_group": "I-4", "property": "relaxed structure and ground state", "method": {"name": "BLYP", "program": "dft", "in_general": "The crystal is relaxed with density functional theory in a plane-wave PAW code, using BLYP, a GGA functional, with spin. DFT starts from a learned potential's guess (PET-MAD or PET-OMat) where that lies near the starting structure, and from the starting structure too where the guess goes far. A few collinear magnetic orders are tried wherever a moment survives, and the relaxation keeps the starting symmetry unless such an order lowers it. All this is at 0 K, for perfectly ordered crystals, without zero-point energy, spin–orbit coupling, a Hubbard U or long-range dispersion forces."}, "structure": {"cell": {"a": 4.491, "c": 6.741}, "sites": [["B", "2a", 0, 0, 0], ["P", "2c", 0, 0.5, 0.25], ["O", "8g", 0.1256, 0.2418, 0.1231]], "relaxed_in": "BLYP", "starting_structure": "a measured one from the Crystallography Open Database", "before_relaxation": {"space_group": "I-4", "cell": {"a": 4.332, "c": 6.64}, "sites": [["B", "2a", 0, 0, 0], ["P", "2c", 0, 0.5, 0.25], ["O", "8g", 0.138, 0.24, 0.119]]}}, "values": {"volume_Å3_per_atom": 11.33, "density_g_per_cm3": 2.58, "formation_energy_eV_per_atom": -2.299, "band_gap_eV": 7.19, "least_direct_gap_eV": 7.26, "magnetic_order": "none"}, "measured": ["Measured at an unlisted temperature: a = 4.332 Å and c = 6.640 Å (Zeitschrift für Physikalische Chemie, Abteilung B: Chemie der Elementarprozesse, Aufbau der Materie 24, 215, 1934; COD 1010299). Cells that old were often given in kX units, and so may be 0.2% too short. The relaxed volume is 9.1% larger. In the measured cell, the relaxed fractional coordinates put every atom within 0.07 Å of its measured place."], "notes_on_the_results": {"notes": ["Relaxed BPO₄: space group I-4, 6 atoms in the primitive cell, 11.33 Å³ per atom, 2.58 g/cm³", "Neighbours: B has 4 O at 1.48 Å. P has 4 O at 1.55 Å. O has 1 B at 1.48 Å and 1 P at 1.55 Å (B–O–P 136°).", "Formation energy: −2.299 eV per atom, from α-rhombohedral B (space group R-3m), black P (space group Cmce; measured enthalpies usually start from red P or else from white P, which lies higher) and O₂ molecules.", "Magnetism: no moments survive from a start with parallel spins.", "Band gap (BLYP): 7.19 eV, indirect, from the zone-boundary point k = (0, 0, 1) to Γ. The least direct gap is 7.26 eV, at Γ. Here k is in the reciprocal axes of the conventional cell."]}, "run_times": {"this_calculation": ["BLYP single point, 2 runs (6 atoms): 4 s (576 k-points) and 5 s (144 k-points, spin-polarised) on 4 vCPUs (AMD EPYC).", "BLYP relaxation (6 atoms, 144 k-points, 9 steps): 13 s on 4 vCPUs (AMD EPYC).", "BLYP single point with band energies, 3 runs (6 atoms, 5×5×5 k-mesh): from 2 s (bands at 22 k-points) to 5 s (bands at 128 k-points) on 4 vCPUs (AMD EPYC), summing to 9 s.", "Together these used 2.1 vCPU-minutes."]}}